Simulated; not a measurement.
{"formula": "V7Ru", "space_group": "I4/mmm", "property": "relaxed structure and formation energy", "method": {"name": "r²SCAN", "program": "dft", "known_error": "On alloys and other crystals with few anions or none in our tests, it missed measured formation enthalpies by 0.05 eV per atom and volumes by 1.5% on average. Its competing phases and elements may have used any of our builds. Put on one zero, their energies agreed within 0.13 meV per atom in nine of ten, but about one magnetic run in fifty ended in another state."}, "notes": ["A learned potential took the relaxation's first steps, and DFT finished it. No distortion of lower symmetry was looked for, except any that an order of spins or orbitals brings, so the crystal may be unstable against one.", "The hull is built from a list of measured and predicted phases of these elements, in the same method. Most of those were relaxed by a learned potential and then loosely by DFT, which in a few left the potential's cell as it was.", "In our tests the cohesive energies of 22 transition metals missed by 0.4 eV per atom on average, and a compound carries its elements' errors in proportion.", "The states at the Fermi level are averaged over about 0.1 eV.", "A label such as V1 counts that element's sites, in the structure's order.", "The formation energy is relative to bcc V and hcp Ru.", "Our list of phases has no other structure of this formula, so none was compared."], "caution": "Some of these results are doubtful; see the notes after them.", "structure": {"cell": {"a": 4.207, "c": 11.889}, "sites": [["V", "2a", 0, 0, 0], ["V", "4e", 0, 0, 0.2449], ["V", "8g", 0, 0.5, 0.1249], ["Ru", "2b", 0, 0, 0.5]], "relaxed_in": "r²SCAN", "before_relaxation": {"source": "a calculated one from the Alexandria database", "space_group": "I4/mmm", "cell": {"a": 4.229, "c": 11.991}, "sites": [["V", "2a", 0, 0, 0], ["V", "4e", 0, 0, 0.2453], ["V", "8g", 0, 0.5, 0.1253], ["Ru", "2b", 0, 0, 0.5]]}}, "values": {"formation_energy_eV_per_atom": -0.198, "energy_above_hull_meV_per_atom": 0, "cohesive_energy_eV_per_atom": 5.07, "band_gap_eV": 0.0, "states_at_fermi_level_per_eV_per_atom": 1.07, "unenhanced_sommerfeld_coefficient_mJ_per_K2_per_mol_of_atoms": 2.52, "density_g_per_cm3": 7.22, "volume_Å3_per_atom": 13.15, "magnetic_order": "none", "dimensions_of_bonding": 3, "is_polar": false, "nearest_neighbours_Å": {"V–V": 2.54, "V–Ru": 2.58}, "neighbours": {"V1": "10 V (8 at 2.58 and 2 at 2.91 Å) and 4 Ru at 2.98 Å", "V2": "13 V at 2.54 to 2.98 Å and 1 Ru at 3.03 Å", "V3": "12 V (6 at 2.54 to 2.61 and 6 at 2.97 to 2.98 Å) and 2 Ru at 2.58 Å", "Ru": "14 V (8 at 2.58, 4 at 2.98 and 2 at 3.03 Å)"}, "lowest_mixture_of_other_formulas": [{"formula": "V8Ru", "space_group": "I4/mmm", "share_of_atoms": 0.75, "formation_energy_eV_per_atom": -0.172, "structure_is_from": "OQMD"}, {"formula": "V5Ru", "space_group": "Cmmm", "share_of_atoms": 0.25, "formation_energy_eV_per_atom": -0.253, "structure_is_from": "OQMD"}], "energy_above_that_mixture_meV_per_atom": -6}, "notes_on_the_results": {"notes": ["The relaxed crystal is itself among the listed phases, one from Alexandria.", "Weak moments appear on a coarse mesh of k-points, but not on the finest. That is from parallel spins. Another start keeps up to 0.39 μB on an atom in its final run, but isn't counted as lower."]}, "run_times": {"relaxation_and_ground_state": ["The learned potential PET-OMat, first guess at the structure, which DFT may not use (8 atoms): 9 s on 4 vCPUs (Intel Xeon).", "r²SCAN single point, 14 runs: from 9 s (8 atoms, 288 k-points, light settings) to 76 s (8 atoms, 288 k-points, spin-polarised, light settings) on 4 vCPUs (Intel Xeon), summing to 8.4 min.", "r²SCAN single point, 3 runs (16 atoms, spin-polarised): from 11 s (144 k-points, light settings) to 27 s (432 k-points) on 16 vCPUs, summing to 57 s.", "r²SCAN relaxation, 3 runs: from 6 s (8 atoms, 864 k-points, 6 steps) to 99 s (16 atoms, 432 k-points, spin-polarised, 6 steps) on 16 vCPUs (AMD EPYC), summing to 1.9 min.", "r²SCAN single point with band energies (8 atoms, 400 k-points, bands at 184 k-points): 36 s on 4 vCPUs (Intel Xeon).", "Together these used 82 vCPU-minutes."]}}